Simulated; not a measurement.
{"property": "XPS core-level shifts at a defect", "host": "bixbyite Y₂O₃", "formula": "Y2O3", "space_group": "Ia-3", "defect": "a vacancy of O next to a vacancy of Y", "symbol": "v_O–v_Y(-1)", "charge": -1, "series": ["Core-level shifts of the host's atoms around native defects in bixbyite Y₂O₃"], "method": "Every value is calculated by DFT, and not measured, in the plane-wave PAW program VASP 6.6.1. The cell has 160 sites, on a lattice from r²SCAN in our DFT code, with one mean-value k-point, a cutoff of 410 eV and the PAW files O and Y_sv. The start is the lowest state of this charge in an earlier search of many sites, shapes and spins, in r²SCAN and HSE06. Its relaxation is in the meta-GGA r²SCAN, as a closed shell. That state's bonds, charges and core levels are used to choose at most three atoms, within 5.5 Å of the defect. On that structure, r²SCAN, the screened hybrid HSE06 and the GGA PBEsol give each one's binding energy as the difference of two total energies (ΔSCF), without and with a whole core hole. Its electron leaves the cell, the valence electrons relax, and the atoms and the other core electrons are held. The hole has no spin, and there is no spin–orbit coupling. Such an energy holds a constant of the PAW file, so only its shift is given, from a reference in the same supercell. Our own code aligns each cell with the perfect one by its far atoms' core levels, and takes out the potential of a charged defect's images, as Kumagai and Oba's point charges (Phys. Rev. B 89, 195205) in the crystal's calculated static permittivity. Bader charges are from critic2, with the smooth valence density summed in the whole density's basins, so they can differ from all-electron ones. The warm-ups start from neutral atoms' density, which in a charged cell draws a harmless warning from VASP's mixer (BRMIX).", "definitions": "A positive shift is to a higher binding energy. It's that between two peaks of one sample, with one Fermi level, in the limit of few defects. A defect that moves the Fermi level also moves all the peaks together, which isn't counted. A charged defect's own potential is counted, with no screening by free carriers or by a nearby defect of the other sign. The initial-state part is from the Kohn–Sham core level in the ground state, and the screening part is the rest, which is negative where the electrons screen the hole better than at the reference. The final state is the one that an SCF with a closed shell reached, and there are no satellites, widths or intensities. Few atoms lie beside a dilute defect, so a shift doesn't show that its peak could be seen. A small v is a vacancy.", "lab_check": "This method missed its lab check, whose mark was a mean miss of 25%. On 36 shifts of a host's atom with one or two known bonds changed, r²SCAN's mean miss was 0.63 eV, or 56% of the measured shifts' mean size (59% in HSE06 and 52% in PBEsol). Of the 34 that were measured at 0.3 eV or more, it gave 33 the right sign and 1 almost no shift, but it gave the smaller shift of Si–H in silicon the wrong sign. All are lines of O, C, Si, Ge or As, so no metal's line was checked, and none was measured at a lone defect in a bulk crystal. They are of the same bond at a surface, at an interface or in a film, where its strain, screening and charge differ. Our shift was too large in 13 of the 14 where our defect was charged (mostly O–H), and too small in 15 of the 22 where it was neutral. On 6 shifts between two forms of a guest, mostly in heavily doped or implanted samples, r²SCAN's mean miss was 2.55 eV (89%), with every sign right. Most of that miss is from two shifts in SiO₂ between forms of opposite charge, which it made about 2.5 times too large.", "known_error": "In our tests in r²SCAN, a cell about twice as large moved 35 shifts at 16 charged defects by a mean 0.02 eV (1.5% of their mean size) and at most 0.08, and 12 shifts at 6 neutral ones by a mean 0.04 eV (6%) and at most 0.15, at a deep defect in silicon. A cutoff of 600 eV with harder PAW files for the light elements moved 20 shifts by a mean 0.01 eV (0.7%). Like atoms' core levels in the perfect cells differ by up to 0.04 eV, and mostly by under 0.01, so a shift of under 0.1 eV means little. Searching 61 defects again, with three times the random moves, found a lower state at 7 of their 183 stable charges (4%).", "lines": [{"line": "O 1s", "atom": "O6", "which": "the O whose bonds the defect changes most, or one of several such, which is on or near a site of its own, 2.6 Å from the nearest part of the defect", "neighbours_in_r²SCAN": "3 Y at 2.12 to 2.21 Å", "Bader_charge_in_r²SCAN_e": -1.42, "against": "the line of O in the perfect crystal", "shift_eV": {"r²SCAN": -1.1, "HSE06": -1.15, "PBEsol": -1.06}, "agreement_between_methods": "The three methods agree on the sign. They span 0.09 eV, or 8% of their mean size.", "parts_in_r²SCAN_eV": {"initial_state": -1.12, "screening": 0.02}, "alignment_and_images_included_in_r²SCAN_eV": -0.33, "reference_sites_in_r²SCAN": [{"neighbours": "4 Y at 2.25 to 2.33 Å", "Bader_charge_e": -1.47}]}, {"line": "Y 3d", "atom": "Y3", "which": "the Y whose bonds the defect changes most, or one of several such, which is on or near a site of its own, 2.5 Å from the nearest part of the defect", "neighbours_in_r²SCAN": "5 O at 2.14 to 2.28 Å", "Bader_charge_in_r²SCAN_e": 2.16, "against": "the line of Y on the same kind of site in the perfect crystal", "shift_eV": {"r²SCAN": 0.18, "HSE06": 0.23, "PBEsol": 0.16}, "shift_from_the_mean_line_of_all_its_sites_eV": {"r²SCAN": 0.16, "HSE06": 0.21, "PBEsol": 0.13}, "agreement_between_methods": "The three methods agree on the sign. They span 0.07 eV, or 37% of their mean size.", "parts_in_r²SCAN_eV": {"initial_state": 0.2, "screening": -0.02}, "alignment_and_images_included_in_r²SCAN_eV": -0.33, "reference_sites_in_r²SCAN": [{"share": 0.25, "neighbours": "6 O at 2.28 Å", "Bader_charge_e": 2.21, "shift_from_the_mean_eV": 0.08}, {"is_this_atom's": true, "share": 0.75, "neighbours": "6 O at 2.25 to 2.33 Å", "Bader_charge_e": 2.2, "shift_from_the_mean_eV": -0.03}]}, {"line": "Y 3d", "atom": "Y13", "which": "of the Y at and around the defect, the one with the largest initial-state shift, which is on or near a site of its own, 3.4 Å from the nearest part of the defect", "neighbours_in_r²SCAN": "6 O at 2.14 to 2.40 Å", "Bader_charge_in_r²SCAN_e": 2.2, "against": "the line of Y on the same kind of site in the perfect crystal", "shift_eV": {"r²SCAN": -0.75, "HSE06": -0.78, "PBEsol": -0.71}, "shift_from_the_mean_line_of_all_its_sites_eV": {"r²SCAN": -0.67, "HSE06": -0.7, "PBEsol": -0.63}, "agreement_between_methods": "The three methods agree on the sign. They span 0.07 eV, or 9% of their mean size.", "parts_in_r²SCAN_eV": {"initial_state": -0.75, "screening": 0.0}, "alignment_and_images_included_in_r²SCAN_eV": -0.32, "reference_sites_in_r²SCAN": [{"is_this_atom's": true, "share": 0.25, "neighbours": "6 O at 2.28 Å", "Bader_charge_e": 2.21, "shift_from_the_mean_eV": 0.08}, {"share": 0.75, "neighbours": "6 O at 2.25 to 2.33 Å", "Bader_charge_e": 2.2, "shift_from_the_mean_eV": -0.03}]}], "structure_in_r²SCAN": {"shape": "A 4-fold site of O is empty. A 6-fold site of Y is empty. The two empty sites are 2.25 Å apart. The empty site of Y is of kind 2 of 2, which has 6 O at 2.25 to 2.33 Å in the perfect crystal.", "largest_force_eV_per_Å": 0.02, "triplet_above_the_closed_shell_at_this_structure_and_k_point_eV": 3.69, "nearest_and_most_shifted_atoms": {"columns": "atom, x, y and z (Å from the defect's middle), Bader charge (e), and initial-state shift (eV; O 1s and Y 3d) from its own site in the perfect crystal, or for one of the defect's own atoms from its reference", "rows": ["O1 -1.621 -1.780 0.950 -1.42 -0.96", "Y2 -0.621 2.213 2.296 +2.16 +0.16", "Y3 2.309 -0.325 2.327 +2.16 +0.20", "Y4 1.889 2.170 -0.592 +2.14 -0.17", "O5 1.173 0.847 -2.103 -1.44 -0.66", "O6 1.034 -2.425 -1.807 -1.42 -1.12", "O7 -2.205 -1.991 -2.236 -1.43 -1.02", "O8 -2.040 1.313 -1.798 -1.42 -1.06", "O9 0.883 1.015 3.492 -1.49 +0.21", "O10 3.256 0.973 0.735 -1.48 +0.21", "O11 0.947 3.342 1.132 -1.49 +0.07", "Y12 -2.752 -3.121 -0.460 +2.20 -0.53", "Y13 -0.536 -3.147 -3.075 +2.20 -0.75", "Y14 -3.090 -0.203 -3.053 +2.20 -0.57", "Y15 2.076 -0.930 -3.052 +2.20 -0.45", "Y16 -0.484 2.021 -3.086 +2.21 -0.54"]}, "primitive_cell_Å": ["5.3045 5.3045 5.3045", "5.3045 -5.3045 -5.3045", "-5.3045 5.3045 -5.3045"], "supercell_matrix": [[-1, 1, 0], [0, -1, 1], [1, 2, 1]], "nearest_image_Å": 15}, "run_times": ["r²SCAN relaxation in VASP, with core levels and a triplet's single point (158 atoms): 2,219 s on 16 vCPUs (AMD EPYC).", "r²SCAN relaxation of the perfect cell in VASP, with core levels and Bader charges (160 atoms): 566 s on 16 vCPUs (AMD EPYC).", "r²SCAN single point in VASP, and its Bader charges in critic2, 2 runs (158 to 160 atoms): 395 to 779 s each on 16 vCPUs (AMD EPYC).", "r²SCAN single points without a core hole and with each, in VASP, from a semilocal warm-up, 3 runs (158 to 160 atoms): 897 to 3,636 s each on 16 vCPUs (AMD EPYC).", "HSE06 single point without a core hole, in VASP, from a semilocal warm-up, 2 runs (158 to 160 atoms): 2,819 to 3,844 s each on 16 vCPUs (AMD EPYC, Intel Xeon).", "HSE06 single point with a core hole, in VASP, from a semilocal warm-up, 6 runs (158 to 160 atoms): 2,586 to 4,084 s each on 16 vCPUs (AMD EPYC, Intel Xeon).", "PBEsol single points without a core hole and with each, in VASP, from a semilocal warm-up, 3 runs (158 to 160 atoms): 494 to 2,074 s each on 16 vCPUs (AMD EPYC).", "PBEsol single point without a core hole, in VASP, from a semilocal warm-up (160 atoms): 256 s on 16 vCPUs (AMD EPYC)."]}